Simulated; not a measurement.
{"formula": "ErSi", "space_group": "Cmcm", "property": "relaxed structure and ground state", "method": {"name": "r²SCANh", "program": "our DFT code", "in_general": "The crystal is relaxed with density functional theory in our DFT code, a plane-wave PAW code, using r²SCANh, a hybrid of r²SCAN with a tenth of exact exchange, with spin. DFT starts from a learned potential's guess (PET-MAD or PET-OMat) where that lies near the starting structure, and from the starting structure too where the guess goes far. A few collinear magnetic orders are tried wherever a moment survives, and the relaxation keeps the starting symmetry unless such an order lowers it. All this is at 0 K, for perfectly ordered crystals, without zero-point energy, spin–orbit coupling, a Hubbard U or long-range dispersion forces. Here r²SCAN relaxes each crystal first and searches its magnetic orders. r²SCANh then relaxes it again on a coarser k-mesh, and its energy is corrected to the usual mesh by the change that r²SCAN shows between the two. That leaves an error of about 2 meV per atom in an insulator, and up to 20 in a metal. Where both functionals give a crystal no moments and a gap of over 0.15 eV, and r²SCAN shows that the coarser mesh displaces its structure, that is corrected in the same way.", "caveats": ["Holding 4f in the core can leave false steps in formation energy against La and Lu, which keep it in the valence. We haven't measured them in r²SCANh. A frozen 4f shell overstates the lanthanides' contraction. In our r²SCAN tests against measured cells, insulators' volumes were typically 2% too large with Pr or Nd and 1 to 2% too small with Dy to Tm, against 0.5% too large with Y, La or Lu.", "Our PAW files hold the 4f electrons of Er in the core, as those of a trivalent ion, so its 4f moments and levels are left out unless a method treats that shell by name."]}, "notes": ["Er is calculated as trivalent, with its 4f electrons held in the core, so their moment and levels are left out. Its PAW file is pslibrary's, regenerated by Quantum ESPRESSO 7.5's atomic code with an added f projector that was set by agreement with VASP.", "Holding 4f in the core can leave false steps in formation energy against La and Lu, which keep it in the valence. We haven't measured them in r²SCANh. A frozen 4f shell overstates the lanthanides' contraction. In our r²SCAN tests against measured cells, insulators' volumes were typically 2% too large with Pr or Nd and 1 to 2% too small with Dy to Tm, against 0.5% too large with Y, La or Lu.", "r²SCANh began from r²SCAN's result, and ran on a coarser k-mesh. Its energy is corrected to the usual mesh by the change that r²SCAN shows between the two, which in a metal leaves it uncertain by 5 to 20 meV per atom."], "values": {"volume_Å3_per_atom": 20.73, "density_g_per_cm3": 7.82, "formation_energy_eV_per_atom": -0.9, "band_gap_eV": 0.0, "magnetic_order_without_4f_moments": "none"}, "structure": {"cell": {"a": 4.218, "b": 10.404, "c": 3.779}, "sites": [["Er", "4c", 0, 0.1405, 0.25], ["Si", "4c", 0, 0.423, 0.25]], "relaxed_in": "r²SCANh", "starting_structure": "a measured one from the Crystallography Open Database", "before_relaxation": {"space_group": "Cmcm", "cell": {"a": 4.195, "b": 10.353, "c": 3.779}, "sites": [["Er", "4c", 0, 0.142, 0.25], ["Si", "4c", 0, 0.413, 0.25]]}}, "measured": ["Measured at an unlisted temperature: a = 4.195 Å, b = 10.353 Å and c = 3.779 Å (Thuéry et al., Journal of Magnetism and Magnetic Materials 109, 197, 1992; COD 1528129). The relaxed volume is 1.0% larger. In the measured cell, the relaxed fractional coordinates put every atom within 0.11 Å of its measured place."], "notes_on_the_results": {"notes": ["Relaxed ErSi: space group Cmcm, 4 atoms in the primitive cell, 20.73 Å³ per atom, 7.82 g/cm³", "Neighbours: Er has 7 Si (4 at 2.91, 1 at 2.94 and 2 at 3.09 Å) and 6 Er (2 at 3.48 and 4 at 3.63 Å). Si has 2 Si at 2.48 Å (99° apart) and 7 Er (4 at 2.91, 1 at 2.94 and 2 at 3.09 Å).", "Formation energy: −0.900 eV per atom, from hcp Er (space group P6_3/mmc, with weak ferromagnetic 5d moments in r²SCANh) and Si (space group Fd-3m).", "Magnetism: no moments. Er's 4f moment is left out, since its 4f electrons are held in the core. No lower state with moments came from a search in r²SCAN.", "r²SCAN had relaxed the crystal to 20.83 Å³ per atom.", "Band gap (r²SCANh): none, so it is a metal."]}, "run_times": {"this_calculation": ["Our DFT code, r²SCAN single point, 12 runs: from 3 s (4 atoms, 432 k-points, light settings) to 18 s (4 atoms, 2,688 k-points) on 4 vCPUs, summing to 85 s.", "Our DFT code, r²SCAN single point, 2 runs (8 atoms, spin-polarised, light settings): 6 s (240 k-points) and 7 s (200 k-points) on 16 vCPUs.", "Our DFT code, r²SCAN relaxation (4 atoms, 448 k-points, 5 steps): 10 s on 4 vCPUs (AMD EPYC).", "Our DFT code, r²SCAN relaxation (4 atoms, 2,600 k-points, 5 steps): 15 s on 16 vCPUs (Intel Xeon).", "Our DFT code, r²SCANh relaxation (4 atoms, 256 k-points, 5 steps): 3.8 min on 16 vCPUs (AMD EPYC).", "Together these used 75 vCPU-minutes."]}}